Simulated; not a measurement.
{"formula": "Rb5AgO2S", "space_group": "P4/mmm", "property": "refractive index and optical absorption", "method": {"name": "r²SCAN+rVV10 by independent particles, moved to HSE06's gap, without excitons, local fields, phonons or spin–orbit coupling", "program": "dft", "known_error": "In our tests on 54 crystals with direct gaps over 1.2 eV, it missed the refractive index measured below the gap by 3% on average, while Abbe numbers were about a quarter too high, and absorption near the edge was often only half the measured."}, "notes": ["The onsets share the error of HSE06's gap. In our tests on 80 compounds of Cu or Ag, HSE06 missed the measured gap by 0.35 eV on average, and was usually too narrow.", "The remaining notes are on the crystal's structure and ground state.", "r²SCAN+rVV10 puts Cu's and Ag's filled d levels too high, so such a compound's gap is typically 0.6 to 1.1 eV too narrow, and can close."], "values": {"refractive_index_at_long_wavelengths": 1.77, "electronic_permittivity": 3.12, "refractive_index_at_589_nm": 1.84, "refractive_index_at_589_nm_by_polarisation": {"across c": 1.81, "along c": 1.89}, "birefringence_at_long_wavelengths": 0.067, "birefringence_at_589_nm": 0.088, "abbe_number": null, "onset_of_direct_absorption_at_1_per_μm_eV": 3.15, "onset_above_band_gap_eV": 0.55, "onset_of_direct_absorption_at_10_per_μm_eV": 3.69, "direct_absorption_at_589_nm_per_μm": 0, "efficiency_of_an_ideal_solar_cell_0.5_μm_thick_by_direct_absorption_percent": 3.0}, "structure": {"cell": {"a": 5.45, "c": 9.394}, "sites": [["Rb", "1a", 0, 0, 0], ["Rb", "4i", 0, 0.5, 0.2435], ["Ag", "1b", 0, 0, 0.5], ["O", "2g", 0, 0, 0.2869], ["S", "1c", 0.5, 0.5, 0]], "relaxed_in": "r²SCAN+rVV10", "starting_structure": "a calculated one, made by putting other elements into a structure from the Materials Project or the Crystallography Open Database and relaxing it with the learned potential PET-OMat"}, "ground_state": {"method": "r²SCAN+rVV10", "program": "dft", "energy_above_hull_meV_per_atom": 25, "magnetic_order": "none"}, "notes_on_the_results": {"notes": ["Every transition is moved up by 1.01 eV, which makes the least direct gap 2.62 eV, as in HSE06. The band gap in HSE06 is 2.60 eV, and without phonons nothing is absorbed between the two.", "The transition across r²SCAN+rVV10's least direct gap, at Γ, is forbidden or nearly so: its Kane energy 2|p|²/m is under 0.01 eV. The first transition at that point whose mean Kane energy is 1 eV or more lies 0.98 eV higher.", "Direct absorption that is under 1 per μm, but can still matter in a thick piece, begins at the least direct gap of 2.62 eV.", "Some polarisation reaches 1 per μm at 3.08 eV, and at 3.47 eV all of them do, a spread of 0.39 eV. By axis, it is first reached at 3.47 eV across c and 3.08 eV along c.", "Up to 10 eV, the mean ε₂, smoothed by 0.1 eV, has peaks of 2.3 at 4.5 eV, 3.2 at 5.8 eV, 3.2 at 6.4 eV and 3.7 at 7.3 eV.", "The mean index rises by 0.0630 from 656 to 486 nm, for an Abbe number of 13.3, which doesn't count, since the crystal absorbs at or near those wavelengths.", "Sunlight (AM1.5G) offers 5.1 mA/cm² above the band gap of 2.60 eV, of which a film 500 nm thick on a mirror, with no reflection at its front, absorbs 1.4. With only the radiative loss of a perfect absorber with that gap, a film's efficiency would be 3.0%."]}, "run_times": {"this_property": ["HSE06 single point with band energies (9 atoms, 75 k-points, bands at 3 k-points): 15 s on 16 vCPUs (Intel Xeon).", "r²SCAN+rVV10 single point with independent-particle optics (9 atoms, 75 k-points, 90 bands, k·p interpolation between the k-points): 23 s on 4 vCPUs (AMD EPYC).", "r²SCAN+rVV10 single point with independent-particle optics (9 atoms, 75 k-points, 1 k-point for the optics, 18 empty bands): 12 s on 4 vCPUs (AMD EPYC).", "Together these used 6.3 vCPU-minutes."]}}